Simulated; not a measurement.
{"formula": "Cu5MnBr12", "space_group": "C2/m", "property": "orbital make-up of the electronic states", "method": {"name": "r²SCAN+U+rVV10 (U = 3 eV on Cu and 1.7 eV on Mn), with Löwdin's projections of the states", "program": "our DFT code", "known_error": "In our tests on eleven compounds of Cr to Ni, VASP's U, which acts on other orbitals than our DFT code's, gave the d states 1 to 9 points more of the valence edge, in one made the lowest empty state another band's, and moved the d states' centre up by up to 0.4 eV and the anion's p down by up to 0.6 in the five where those were compared, while another choice of orbitals often changes a share by 10 to 60% of itself."}, "notes": ["Our DFT code projects the states on free atoms' orbitals, made orthogonal by Löwdin's method, and our own script averages over energy, so counts and shares are approximate.", "A shell's centre is the mean energy of the middle 80% of its filled states, over all its element's atoms, and its marks are the means around their 10% and 90% points. Its count includes its share of the bonds, so a formally empty shell has one too.", "Energies are from the valence-band top, and states are counted down to −12 eV, or −17 for Br 4p. A shell may have gaps between its marks, so its centre is a mean and needn't be a level. Weight in a distant band can pull a mark far out, and the centre too.", "The U lowers the filled states of the shell that it acts on and raises the empty ones, so these figures depend on its size.", "The shares of the highest filled and the lowest empty state are means over any states that are degenerate with them. Those within 0.3 eV can differ, since a flatter band nearby can outweigh that state.", "The rest of the states lies in shells that aren't named, such as most elements' outer s, or in no orbital, as between the atoms. Most metals' empty p shells aren't projected on, so their neighbours' counts and shares take in part of that weight.", "These states are calculated without spin–orbit coupling, which would split Br 4p.", "The remaining notes are on the crystal's structure and ground state.", "In our tests on five chlorides and bromides, the gap in r²SCAN with a U was up to 1.5 eV too narrow.", "r²SCAN+U+rVV10 can choose the wrong magnetic order, or give one to a crystal that really has none.", "Where Cu is beyond divalent, the gap and the moments can be false: r²SCAN with a U gave both to LaCuO₃, whose films are paramagnetic metals (Wang et al., arXiv:2504.07369, 2025)."], "caution": "The crystal's structure or ground state is in some doubt; see the notes after the results.", "structure": {"cell": {"a": 6.972, "b": 10.6, "c": 12.586, "beta": 102.92}, "sites": [["Cu", "2a", 0, 0, 0], ["Cu", "4g", 0, 0.3327, 0], ["Cu", "4h", 0, 0.1688, 0.5], ["Mn", "2d", 0, 0.5, 0.5], ["Br", "4i", 0.0927, 0, 0.3871], ["Br", "4i", 0.3359, 0, 0.8801], ["Br", "8j", 0.0811, 0.3235, 0.3746], ["Br", "8j", 0.1662, 0.1667, 0.1186]], "relaxed_in": "r²SCAN+U+rVV10 (U = 3 eV on Cu and 1.7 eV on Mn)", "starting_structure": "a calculated one from the Alexandria database"}, "values": {"filled_shells": {"Cu 3d": {"electrons_per_atom": 9.5, "centre_eV": -3.6, "lower_mark_eV": -5.0, "upper_mark_eV": -2.1}, "Mn 3d": {"electrons_per_atom": 5.2, "centre_eV": -3.34, "lower_mark_eV": -4.4, "upper_mark_eV": -1.2}, "Br 4p": {"electrons_per_atom": 5.4, "centre_eV": -2.38, "lower_mark_eV": -4.6, "upper_mark_eV": -0.7}}, "shares_within_0.3_eV_of_the_valence_band_top_percent": {"Br 4p": 78, "Mn 3d": 12, "Cu 3d": 9, "the rest": 1}, "shares_within_0.3_eV_of_the_conduction_band_bottom_percent": {"Br 4p": 54, "Cu 3d": 44, "the rest": 2}, "shares_of_the_highest_filled_state_percent": {"Br 4p": 74, "Mn 3d": 20, "Cu 3d": 4, "the rest": 1}, "shares_of_the_lowest_empty_state_percent": {"Br 4p": 50, "Cu 3d": 48, "the rest": 2}}, "ground_state": {"method": "r²SCAN+U+rVV10", "program": "our DFT code", "energy_above_hull_meV_per_atom": 13, "magnetic_order": "antiferromagnetic"}, "notes_on_the_results": {"notes": ["The remaining notes are on the crystal's structure and ground state.", "The crystal's relaxation moved far from the starting structure.", "In its magnetic order, a distortion strains the crystal by up to 0.3%, which is averaged out in the structure that is given.", "The electrons with a U may settle in several states, and this is the lowest that a search found in this cell."]}, "run_times": {"this_property": ["Our DFT code, r²SCAN+U+rVV10 single point with density of states (36 atoms, 45 k-points, 225-point k-mesh for the density of states, spin-polarised): 7.4 min on 16 vCPUs (Intel Xeon)."]}}